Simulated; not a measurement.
{"formula": "YAl3(BO3)4", "space_group": "R32", "property": "point defect", "of": {"defect": "Be on B's site", "site": ["B", "9e", 0.557, 0, 0.5]}, "method": {"name": "r²SCAN supercell at one k-point, searched from several starting structures in PBEsol, corrected for its size, and set against HSE06's band edges", "program": "VASP 6.6.1, with our DFT code for the band edges and the permittivity, and pydefect 0.10.1 for the correction", "known_error": "Twenty-four acceptors' levels were 0.26 eV from measured ones on average, and mostly too deep, and localised holes were up to 0.8 eV too deep; formation energies were 0.5 eV off for Schottky and Frenkel pairs, nearly all in halides, and a like calculation of neutral oxygen vacancies was 0.8 eV off."}, "notes": ["The remaining notes are on the crystal's structure and ground state.", "The gap in r²SCAN is typically 20 to 30% too narrow, by our tests."], "caution": "Some of these results are doubtful; see the notes after them.", "values": {"host_band_gap_eV": 7.37, "stable_charges": [0, -1], "further_charges_may_be_stable": true, "transition_levels": [{"charges": "0/-1", "above_valence_band_eV": 1.72, "below_conduction_band_eV": 5.65, "kind": "hole localised at the defect"}], "formation_energy_with_fermi_level_at_valence_band_top_eV": {"0": 2.35, "-1": 4.08}, "formation_energy_with_fermi_level_in_mid_gap_eV": 0.39, "growth_for_these_energies": {"favours_the_defect": "most", "chemical_potentials_from_elements_at_0_K_eV": {"Be": -4.86, "B": -4.93}, "in_equilibrium_with": ["O₂ gas at 1000 K and 1 bar", "solid YBO₃ from the Materials Project", "solid BeO from the Materials Project", "solid BeAl₂O₄ from the Materials Project"]}, "unpaired_electrons": {"0": 1, "-1": 0}, "capture_of_a_carrier": {"charge_before": 0, "captures": "electron", "zero_phonon_line_eV": 5.65, "relaxation_energy_eV": 1.39, "mean_phonon_energy_meV": 89, "huang_rhys_factor": 15.6, "classical_barrier_to_nonradiative_capture_eV": 3.27, "emission_peak_if_radiative_eV": 4.26, "emission_width_at_300_K_eV": 0.85}}, "structure": {"cell": {"a": 9.286, "c": 7.225}, "sites": [["Y", "3a", 0, 0, 0], ["Al", "9d", 0.4442, 0, 0], ["B", "3b", 0, 0, 0.5], ["B", "9e", 0.557, 0, 0.5], ["O", "9e", 0.1488, 0, 0.5], ["O", "9e", 0.4087, 0, 0.5], ["O", "18f", 0.0331, 0.816, 0.1881]], "relaxed_in": "r²SCAN", "starting_structure": "a calculated one from the Materials Project"}, "ground_state": {"method": "r²SCAN", "program": "our DFT code", "energy_above_hull_meV_per_atom": 0, "magnetic_order": "none"}, "notes_on_the_results": {"notes": ["Charges from +1 to −1 were calculated, in a supercell of 120 atoms whose images lie 11.0 Å apart. There, at one mean-value k-point, away from Γ, VASP relaxed ten defect structures with PBEsol, and then, with r²SCAN, the best at each charge that the defect held. A relaxation stops, often at its first step in the second functional, once it is predicted to gain under 4 meV more in the first or 8 meV in the second, and that gain is counted. One that runs out of steps may have up to 50 meV left. The size correction (after Kumagai and Oba) uses a static permittivity of 9.8 to 10.9 by axis. Of two sites it is on the one that is lowest at a charge of −1, by 0.16 eV in PBEsol. Its other charges were started only there, and on another site its levels may differ.", "Aligned by the mean electrostatic potential, HSE06's valence-band top lies 0.94 eV below r²SCAN's, and its conduction-band bottom 0.32 eV above r²SCAN's, whose gap is 6.11 eV with the supercell's settings. Unless it is said below, a deep level stays put while those edges move, so its depth changes by that edge's shift.", "At the level (0/−1) the hole is localised on a single O (one with 2 Al, 1 Be and 2 Y neighbours). Its energy is taken from the orbital that it empties, in the distorted cell with that orbital filled, since r²SCAN would spread it out, and moves with the valence-band top from r²SCAN to HSE06. It isn't known whether the defect can turn positive, since no starting structure put a second hole into the first one's distortion.", "At a charge of −1, it has 3 O at 1.51 Å, where B had 3 O at 1.37 Å. At a charge of 0 the defect has the localised hole. 76% of its orbital is on one O. The O's bond to Be, of 1.51 Å, lengthens by 0.07 Å, its 2 bonds to Al, of 1.84 Å, lengthen by 0.11 Å, and its 2 bonds to Y, of 3.00 to 3.06 Å, lengthen by between 0.11 and 0.16 Å.", "At a charge of 0 the defect can capture an electron from the conduction-band bottom, which frees 5.65 eV. The atoms then move, by 2.4 amu^½ Å in mass-weighted distance, and give 1.39 eV to phonons, so the emission peaks at 4.26 eV. Of that relaxation, 0.43 eV is the correction for the cell's size, mostly for the ions' polarisation beyond it. The motion and its forces are only those within the cell. By the forces that set off that motion, the phonons' mean energy is 89 meV, and so the Huang–Rhys factor is 16. That makes the band 0.83 eV wide at half its height in the cold, and 0.85 eV at 300 K. The two states' parabolas cross 3.3 eV up, which is the classical barrier to capture without light. Any error in HSE06's gap passes into these energies. Stiff modes rule the phonons' mean energy, so the Huang–Rhys factor is a lower bound. The electron is taken from its band's edge, though by this method it first traps itself in this crystal, by 1.07 eV, which would lower the zero-phonon line by as much. In our tests in GaN, this method's emission peaks were 0.15 to 0.9 eV too low.", "At a charge of +1, r²SCAN's own state would be stable. It is left out, since this method can't put a further hole's energy on the same footing as the trapped first one's, so the defect may well turn positive.", "These further numbers aren't settled. A state at a charge of +1 isn't counted, since this method can't put a further, loosely held hole on the same footing as the trapped first one. If it is counted, then by r²SCAN's own states, at +1, 0 and −1, without the trapped one, (+1/0) lies 0.85 eV above the valence-band top.", "By this method a hole also traps itself in the perfect crystal, by 1.00 eV, so no more than the rest of its depth binds it to the defect.", "O₂ is taken as no richer than at 1000 K and 1 bar, and all else is at 0 K. With the Fermi level less than 3.29 eV below the conduction-band bottom its energy is below zero, so it would form until it had pushed the Fermi level back.", "Only the nearest neighbours are listed, so longer bonds may be left out. HSE06 often makes so wide a gap too narrow, by a few tenths of an eV or, in the widest, by over 2 eV, so levels may lie further from one edge or both than is given, and one just inside the true gap may be missed. The edges' error also passes into the formation energies of charged states, and of those with a shallow or localised carrier."]}, "run_times": {"this_property": ["Our DFT code, r²SCAN single point (20 atoms, 4×4×4 k-mesh): 9 s on 4 vCPUs (AMD EPYC).", "Our DFT code, HSE06 single point with band energies (20 atoms, 28 k-points, bands at 4 k-points): 42 s on 16 vCPUs (AMD EPYC).", "Our DFT code, r²SCAN single point with band energies (20 atoms, 100 k-points, bands at 4 k-points): 10 s on 4 vCPUs (AMD EPYC).", "Our DFT code, r²SCAN DFPT Γ-point phonons, permittivity and Born charges with their ground state (20 atoms, 4×4×4 k-mesh, further k-points of its own for the field's response): 20 s on 16 vCPUs (AMD EPYC).", "pydefect, finite-size charge corrections, 16 runs: 2 to 4 s each on 4 vCPUs, summing to 39 s.", "Its runs, timed or not, include those on the perfect crystal, and any on an element, but not those behind its hull of competing phases."]}}